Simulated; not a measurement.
{"formula": "Sr3Ga2N4", "space_group": "Pnna", "property": "band gap", "method": {"name": "HSE06, without phonons or spin–orbit coupling, but for the values that name the coupling", "program": "dft", "known_error": "In our tests on 150 semiconductors to which it gave 1 to 4 eV, HSE06 missed the measured gap by 0.3 eV on average, and was up to about 1 eV too narrow in ionic ones."}, "caution": "The crystal's structure or ground state is in some doubt; see the notes after the results.", "structure": {"cell": {"a": 5.943, "b": 10.257, "c": 9.535}, "sites": [["Sr", "4c", 0.25, 0, 0.0959], ["Sr", "8e", 0.1093, 0.1545, 0.4126], ["Ga", "4c", 0.25, 0, 0.7704], ["Ga", "4d", 0.6612, 0.25, 0.25], ["N", "8e", 0.0079, 0.0955, 0.6684], ["N", "8e", 0.1254, 0.6469, 0.6245]], "relaxed_in": "r²SCAN", "starting_structure": "a measured one from the Crystallography Open Database"}, "values": {"band_gap_eV": 2.76, "gap_type": "direct", "valence_top_at": "Γ", "conduction_bottom_at": "Γ", "least_direct_gap_eV": 2.76, "band_gap_with_spin_orbit_eV": 2.76}, "ground_state": {"method": "r²SCAN", "program": "dft", "energy_above_hull_meV_per_atom": 0, "band_gap_eV": 2.15, "magnetic_order": "none"}, "notes_on_the_results": {"notes": ["Spin–orbit coupling doesn't change the gap in r²SCAN on this structure, and so is taken not to change HSE06's.", "The remaining notes are on the crystal's structure and ground state.", "Learned potentials relaxed some other structures of this formula and put them higher, and DFT didn't calculate them, so one may still be lower."]}, "run_times": {"this_property": ["HSE06 single point with band energies (36 atoms, 16 k-points, bands at 1 k-point): 31 s on 32 vCPUs (AMD EPYC).", "r²SCAN+SOC single point with band energies (36 atoms, 16 k-points, with a search for the band edges over many further k-points): 50 s on 16 vCPUs (AMD EPYC).", "Together these used 30 vCPU-minutes.", "Of these, the runs added for a study of the band edges with spin–orbit coupling (methods run: r²SCAN+SOC) used 13 vCPU-minutes.", "A calculation may also rest on runs that weren't added for it."]}}